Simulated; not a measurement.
{"formula": "(NH4)2MoS4", "space_group": "Pnma", "property": "refractive index and optical absorption", "method": {"name": "r²SCAN+rVV10 by independent particles, moved to HSE06's gap, without excitons, local fields, phonons or spin–orbit coupling", "program": "dft", "known_error": "In our tests on three crystals of molecules or rare-gas atoms the refractive index was 6 to 9% too high, partly because their relaxed cells are denser than the measured ones."}, "notes": ["The onsets rest on HSE06's gap, which is too narrow in such crystals, and leave out excitons, which lower a real edge and so take back much of that error, or reverse it. In our two tests, that gap lay 0.3 and 0.4 eV above the measured edge of absorption."], "caution": "The crystal's structure or ground state is in some doubt; see the notes after the results.", "structure": {"cell": {"a": 9.54, "b": 6.984, "c": 12.017}, "sites": [["N", "4c", 0.0595, 0.25, 0.1563], ["N", "4c", 0.3283, 0.25, 0.8865], ["H", "4c", -0.0081, 0.25, 0.2222], ["H", "4c", 0.2235, 0.25, 0.8672], ["H", "4c", 0.3866, 0.25, 0.8143], ["H", "4c", 0.5034, 0.25, 0.417], ["H", "8d", 0.1227, 0.1308, 0.1593], ["H", "8d", 0.1485, 0.6301, 0.4326], ["Mo", "4c", 0.2411, 0.25, 0.5684], ["S", "4c", 0.2216, 0.25, 0.3885], ["S", "4c", 0.465, 0.25, 0.6166], ["S", "8d", 0.1383, 0.5036, 0.6359]], "relaxed_in": "r²SCAN+rVV10", "starting_structure": "a measured one from the Crystallography Open Database"}, "values": {"refractive_index_at_long_wavelengths": 2.34, "electronic_permittivity": 5.49, "refractive_index_at_589_nm": 2.66, "refractive_index_at_589_nm_by_polarisation": {"along a": 2.58, "along b": 2.68, "along c": 2.71}, "birefringence_at_long_wavelengths": 0.067, "birefringence_at_589_nm": 0.129, "abbe_number": null, "onset_of_direct_absorption_at_1_per_μm_eV": 2.48, "onset_above_band_gap_eV": 0.2, "onset_of_direct_absorption_at_10_per_μm_eV": 2.69, "direct_absorption_at_589_nm_per_μm": 0, "efficiency_of_an_ideal_solar_cell_0.5_μm_thick_by_direct_absorption_percent": 12.3}, "ground_state": {"method": "r²SCAN+rVV10", "program": "dft", "energy_above_hull_meV_per_atom": 22, "magnetic_order": "none"}, "notes_on_the_results": {"notes": ["Every transition is moved up by 0.58 eV, which makes the least direct gap 2.29 eV, as in HSE06. That is also its band gap.", "The transition across r²SCAN+rVV10's least direct gap, at Γ, is forbidden or nearly so: its Kane energy 2|p|²/m is under 0.01 eV. The first transition at that point whose mean Kane energy is 1 eV or more lies 0.42 eV higher.", "Some polarisation reaches 1 per μm at 2.42 eV, and at 2.70 eV all of them do, a spread of 0.28 eV. By axis, it is first reached at 2.70 eV along a, 2.42 eV along b and 2.54 eV along c.", "Up to 9 eV, the mean ε₂, smoothed by 0.1 eV, has peaks of 7.1 at 2.9 eV, 7.6 at 4.4 eV, 4.5 at 5.5 eV and 5.1 at 6.5 eV.", "The mean index rises by 0.5529 from 656 to 486 nm, for an Abbe number of 3.0, which doesn't count, since the crystal absorbs at or near those wavelengths.", "Sunlight (AM1.5G) offers 9.1 mA/cm² above the band gap of 2.29 eV, of which a film 500 nm thick on a mirror, with no reflection at its front, absorbs 6.8. With only the radiative loss of a perfect absorber with that gap, a film's efficiency would be 12.3%.", "The remaining notes are on the crystal's structure and ground state.", "In our tests on crystals of molecules, so narrow a gap in r²SCAN+rVV10 was typically 25 to 40% narrower than HSE06's."]}, "run_times": {"this_property": ["HSE06 single point with band energies (60 atoms, 12 k-points, bands at 6 k-points): 60 s on 32 vCPUs (Intel Xeon).", "r²SCAN+rVV10 single point with independent-particle optics (60 atoms, 24 k-points, 305 bands, k·p interpolation between the k-points): 82 s on 16 vCPUs (Intel Xeon).", "r²SCAN+rVV10 single point with independent-particle optics (60 atoms, 24 k-points, 1 k-point for the optics, 104 empty bands): 43 s on 16 vCPUs (Intel Xeon).", "Together these used 65 vCPU-minutes."]}}